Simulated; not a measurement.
{"formula": "TiNi6Cu", "space_group": "P4/mmm", "property": "magnetic ground state among collinear orders", "method": {"name": "r²SCAN", "program": "our DFT code", "known_error": "On metals of V to Ni other than oxides and halides in our tests, it told rightly whether a magnet has a net moment or is an antiferromagnet in 82 of 96, made strong magnets' net moments 14% too large on average, and gave moments to 13 of 22 that have no magnetic order. Its competing phases and elements may have used any of our builds. Put on one zero, their energies agreed within 0.13 meV per atom in nine of ten, but about one magnetic run in fifty ended in another state."}, "notes": ["The moments are spins alone, and a site's is that within a sphere whose radius is about 0.4 of its atom's shortest bond.", "A label such as Ni1 counts that element's sites, in the structure's order.", "Moments that are too large can reverse the polarisation's sign, as they do in iron.", "In our tests r²SCAN made most magnetic metals' net moments too large, a few by over half. A weak moment can be several times too large, and even a large one may not be real."], "caution": "Some of these results are doubtful; see the notes after them.", "structure": {"cell": {"a": 5.024, "c": 3.505}, "sites": [["Ti", "1a", 0, 0, 0], ["Ni", "2f", 0, 0.5, 0], ["Ni", "4k", 0.2529, 0.2529, 0.5], ["Cu", "1c", 0.5, 0.5, 0]], "relaxed_in": "r²SCAN", "starting_structure": "a calculated one from the Alexandria database"}, "values": {"magnetic_order": "ferromagnetic", "kind_of_order_is_decided_in_this_method": true, "net_moment_μB_per_formula_unit": 1.88, "magnetisation_T": 0.25, "site_moments_μB": {"Ti": -0.18, "Ni1": 0.4, "Ni2": 0.38, "Cu": 0.04}, "spin_polarisation_at_fermi_level_percent": -61, "list_of_orders": [{"order": "parallel spins", "energy_meV_per_magnetic_atom": 0}, {"order": "spins opposed in 2/3 of the Ni2–Ni2 pairs at 3.51 Å (no moment on Ti and 0.2 μB on only 2/3 of the Ni)", "energy_meV_per_magnetic_atom": 21}, {"order": "spins opposed in 1/3 of the Ni2–Ni2 pairs at 3.51 Å (no moment on Ti and 0.2 μB on only 2/3 of the Ni)", "energy_meV_per_magnetic_atom": 21}]}, "ground_state": {"method": "r²SCAN", "program": "our DFT code", "energy_above_hull_meV_per_atom": 42}, "repeats": [{"of": "relaxation and ground state", "report": ["VASP relaxed TiNi₆Cu again in r²SCAN, from our DFT code's structure but with its own starting spins, with VASP's own PAW files and energies of the elements. Our DFT code's values are in brackets.", "It has space group P4/mmm, with a = 5.020 Å (5.024 Å), c = 3.505 Å (3.505 Å), and no atom shifted by more than 0.001 Å within the cell.", "Formation energy: −0.191 eV per atom (−0.191).", "Volume: 11.04 Å³ per atom (11.06).", "Gap: 0.00 eV (0.00).", "Net moment: 1.93 μB per formula unit (1.88).", "Largest site moment: 0.41 μB (0.40).", "Magnetism: ferromagnetic, with a net moment of 1.93 μB per formula unit (μ₀M = 0.254 T). The moments within atomic spheres, whose radii are about 0.4 of each atom's shortest bond and so grow with it, are Ti −0.18, Ni1 0.41, Ni2 0.39, Cu 0.04 μB. DFT often gives a metal weak moments that the real one lacks, so these may not be real.", "This is the lowest state found from 17 collinear starts. On the structure relaxed from parallel spins, rougher runs with fewer k-points give the states these energies in meV per Ni, by the share of pairs that are opposed: parallel, 0; none of Ni1–Ni1 at 3.51 Å and 1/3 of Ni2–Ni2 at 3.51 Å (no moment on Ti and 0.2 μB on only 2/3 of the Ni), +22; 2/3 of Ni2–Ni2 at 3.51 Å (no moment on Ti and 0.2 μB on only 2/3 of the Ni), +22. With each relaxed and with the full k-points, the best other state lies 22 meV per Ni higher. The list leaves out further states, from +24 up."], "run_times": {"this_calculation": ["VASP, r²SCAN single point, 9 runs (8 atoms, light settings): from 2.7 min (48 k-points, spin-polarised) to 16 min (350 k-points, spin-polarised) on 4 vCPUs, summing to 61 min.", "VASP, r²SCAN single point, 13 runs (spin-polarised): from 4.9 min (8 atoms, 504 k-points) to 66 min (16 atoms, 192 k-points, light settings) on 16 vCPUs (AMD EPYC), summing to 6.0 h.", "The learned potential PET-OMat, finite-difference Hessian to precondition DFT's relaxation, 2 runs: 6 s (8 atoms) and 9 s (16 atoms) on 4 vCPUs (AMD EPYC).", "VASP, r²SCAN relaxation (8 atoms, 216 k-points, spin-polarised, 2 steps): 6.4 min on 16 vCPUs (AMD EPYC).", "VASP, r²SCAN relaxation (16 atoms, 252 k-points, spin-polarised, 2 steps): 38 min on 32 vCPUs (AMD EPYC).", "VASP, r²SCAN single point with band energies (8 atoms, 504 k-points, bands at 153 k-points, spin-polarised): 11 min on 16 vCPUs (AMD EPYC).", "Together these used 125 vCPU-hours."]}}], "notes_on_the_results": {"notes": ["By their coarse meshes of k-points, the list's energies can be several meV off.", "The polarisation is averaged over about 0.1 eV, and is negative since it favours the minority spin.", "DFT often gives a metal weak moments that the real one lacks, so this one's may not be real.", "This is the lowest state found from 17 collinear starts. The list's distances and energies, per Ni, are from rougher runs with fewer k-points, on the structure relaxed from parallel spins. With the full k-points, and relaxed only where that promised a gain, the best other state lies 21 meV per Ni higher. The list leaves out the state without moments, which lies at +23."]}}